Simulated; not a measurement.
{"film": "amorphous In–Ga–Zn oxide (In:Ga:Zn = 2:3:1)", "defect": "one added H", "method": "Plane-wave PAW DFT in VASP 6.6.1, with the potentials In_d, Ga_d_GW, Zn, O and H, at 450 eV, in a periodic amorphous cell of about 72 metal atoms, made self-consistent at the one k-point (¼, ¼, ¼). Each run begins with a rough one in PBEsol, which in a charged cell gives a BRMIX warning, as it starts from neutral atoms. Every run is a single point at a structure that r²SCAN relaxed in our DFT code, in a cell that a learned potential had quenched. A defect's structure is a minimum from a search about one site. It needn't be the lowest there, nor its charge the stable one. The cell has one defect for about 100 O, and a uniform background cancels any charge. Its O are matched to the perfect film's by the least movement, which also names any vacant site, and a distance from the defect is from the nearest of that site and its H. r²SCAN and LAK are meta-GGAs, and HSE06 is a screened hybrid. A quadrupole coupling, as NMR sees it, is C_Q = eQV_zz/h, where V_zz is the largest principal value in size of the electric field gradient at the nucleus, with the atoms at rest and no spin. η is that tensor's asymmetry, from 0 to 1, and near 1 the sign of C_Q means little. Q is 2.85783 for ²H, −25.58 for ¹⁷O, 772 for ¹¹⁵In, 107 for ⁷¹Ga and 122 for ⁶⁷Zn, in mb (Pyykkö, Mol. Phys. 116, 1328, 2018), the last good to 8%. The cores are frozen, so their polarisation is left out. The atoms described are any H, any hydroxyl's O, the nearest metal to any H on metal and, where electrons are trapped, the nearby metal or pair of metals whose spheres gain most s electrons in r²SCAN. Beside an H, those must also match the metals that hold the electrons in our DFT code. If that leaves no O or no metal, the most changed one is added, which is that within 4 Å whose 1s level the defect moves most, up or down. In, Ga and Zn count as bonded to O within 2.65, 2.35 and 2.5 Å, and to H within 2.45, 2.2 and 2.25, and H to O within 1.3.", "film's_making": "The film is modelled by 8 cubic, periodic and stoichiometric cells of 174 atoms, with no surface and no hydrogen of their own. A learned potential cooled each from a melt, at 10 K/ps from 1,900 to 700 K, at no pressure. r²SCAN relaxed the cells to zero pressure, though a cube keeps a shear stress of about 1 GPa, and aged them: it put a vacancy (neutral, and +2) or a proton at each O, or a hydride beside each metal atom, relaxed, undid that and relaxed again, and kept any form that was over 0.04 eV lower with no O–O or metal–metal bond. A wider search can still find lower ones. A sputtered or ALD film isn't made so, and its structure may differ.", "known_errors": "Against PySCF's r²SCAN with all electrons in 11 small molecules, the gradients at In, Ga and Zn were on average 10 to 12% too small with the usual potentials, and 2 to 4% with semicore ones, which free the next s and p shells. With either they were about 4% too small at O, and 3% too large at H. In four cells of amorphous InGaZnO₄, semicore potentials raised In's by 10%, Ga's by 9% and Zn's by 4%. No value here is corrected for that. In five defects' cells with the usual potentials, a cutoff of 600 eV or four k-points moved an element's in r²SCAN by under 1% on average. No larger cell was tried, and no second code has repeated a film.", "lab_check": "Against seven measured couplings of Zn, Ga and O in crystalline oxides and hydroxides, r²SCAN's median miss was 20%, which misses our bar of 15%, LAK's 20% and HSE06's 18%. r²SCAN's were 20 to 26% too small at three Ga, 43% at the one Zn, and up to 17% too large at three O. With semicore potentials, which we tried afterwards, its median miss was 18%. We found none at In or H, or in a film.", "series": "Quadrupole couplings: added H atoms in amorphous In–Ga–Zn oxide (In:Ga:Zn = 2:3:1)", "cell": {"name": "cell 6, site 72", "atoms_with_no_defect": "In24 Ga36 Zn12 O102", "side_Å": 13.13, "film's_density_g/cm³": 5.81}, "charge": "−1", "hydrogen_is": "H on metal", "atoms_within_4_Å_of_the_defect_or_described_below,_by_their_numbers_in_this_cell,_xyz_in_Å": "H 174: 0.00 0.00 0.00; In 20: 1.55 -0.13 0.75; O 167: 0.56 1.33 -2.15; O 148: -0.77 -1.00 2.27; O 72: -1.07 -2.07 -1.41; O 141: 2.24 -1.15 -1.35; O 168: 2.04 2.08 0.39; O 160: 1.41 -2.28 1.35; In 16: 0.88 -2.78 -0.83; Ga 43: 1.13 2.69 -1.07; O 163: 1.46 0.63 2.78; Ga 41: -1.28 2.07 -2.27; O 117: -1.99 0.40 -2.68; O 77: -0.62 3.21 -0.90; Ga 46: -1.40 -1.30 -3.05; Ga 39: -0.34 0.27 3.64; Ga 42: -0.35 -2.82 2.31; Ga 54: -2.27 -2.96 -0.34; O 86: -0.75 -3.67 0.59; In 15: 1.66 0.16 -3.40; O 140: 3.75 0.05 0.83; In 17: -2.90 -1.02 2.42; O 85: -3.58 0.72 1.44", "about_this_form": ["This form came from a search for H on metal, which usually isn't the lowest at this charge: in r²SCAN a hydroxyl beside a metal–metal bond is often lower."], "nuclei": [{"nucleus": "²H of atom 174", "is": "an H on metal", "neighbours_(and_how_many_O_each_metal_has)": "In at 1.72 Å (5 O); nearest O at 2.59 and 2.60 Å", "C_Q_MHz": {"r²SCAN": 0.06, "LAK": 0.063, "HSE06": 0.061}, "η": {"r²SCAN": 0.08, "LAK": 0.08, "HSE06": 0.09}}, {"nucleus": "¹⁷O of atom 141", "is": "the most changed O within 4 Å", "neighbours_(and_how_many_O_each_metal_has)": "Ga at 1.85 Å (4 O), In at 2.19 Å (6 O), In at 2.43 Å (5 O), In at 2.50 Å (6 O)", "from_the_defect_Å": 2.85, "in_the_perfect_film": "Ga at 1.89 Å (4 O), In at 2.18 Å (6 O), In at 2.19 Å (5 O)", "moved_from_there_Å": 0.21, "in_the_perfect_film_in_r²SCAN": {"C_Q_MHz": -3.57, "η": 0.16}, "C_Q_MHz": {"r²SCAN": 3.44, "LAK": 3.31, "HSE06": 3.55}, "η": {"r²SCAN": 0.68, "LAK": 0.7, "HSE06": 0.65}}, {"nucleus": "¹¹⁵In of atom 20", "is": "the nearest metal to an H on metal", "neighbours": "O at 2.18, 2.21, 2.23, 2.29 and 2.43 Å; H at 1.72 Å; nearest metal Ga at 3.04 Å", "from_the_defect_Å": 1.72, "in_the_perfect_film": "O at 2.11, 2.13, 2.13, 2.18 and 2.19 Å; nearest metal Ga at 2.95 Å", "moved_from_there_Å": 0.39, "in_the_perfect_film_in_r²SCAN": {"C_Q_MHz": 317, "η": 0.25}, "C_Q_MHz": {"r²SCAN": -409, "LAK": -403, "HSE06": -429}, "η": {"r²SCAN": 0.18, "LAK": 0.17, "HSE06": 0.18}}], "other_atoms_within_4_Å": {"columns": "the atom (and its neighbours), its distance from the defect in Å, C_Q in MHz in the perfect film in r²SCAN, the same here in r²SCAN, LAK and HSE06, and η here in r²SCAN", "rows": ["O 167 (InGa2) 2.59 4.58 5.78 5.44 5.98 0.45", "O 148 (InGa2) 2.60 3.76 5.38 5.22 5.45 0.30", "O 72 (InGa2) 2.72 5.16 5.60 5.16 5.83 0.27", "O 168 (In2Ga2, was InGa2) 2.94 3.74 3.01 2.84 3.09 0.93", "O 160 (In2Ga2) 3.00 2.97 -3.19 -3.05 -3.33 0.64", "In 16 (6 O) 3.03 119 102 103 106 0.61", "Ga 43 (4 O) 3.11 18.8 14.3 14.2 14.8 0.81", "O 163 (In2GaZn) 3.21 -2.85 -2.50 -2.37 -2.64 0.17", "Ga 41 (5 O) 3.33 -10.7 -10.2 -10.4 -10.5 0.18", "O 117 (InGa2) 3.36 4.30 4.50 4.09 4.72 0.77", "O 77 (Ga3) 3.39 5.10 5.09 4.67 5.31 0.36", "Ga 46 (4 O) 3.60 -8.6 -7.9 -7.9 -8.2 0.36", "Ga 39 (5 O) 3.66 -5.9 -7.4 -7.5 -7.8 0.70", "Ga 42 (5 O) 3.67 12.6 10.5 10.4 10.8 0.95", "Ga 54 (4 O) 3.75 22.0 22.0 21.8 22.7 0.68", "O 86 (InGa2Zn) 3.79 2.61 2.86 2.84 2.83 0.21", "In 15 (6 O, was 5 O) 3.79 -296 -315 -314 -332 0.40", "O 140 (In2Ga) 3.84 4.28 4.81 4.52 5.03 0.44", "In 17 (6 O) 3.91 62 -86 -85 -91 0.86", "O 85 (In2Ga) 3.92 4.66 4.84 4.56 5.00 0.50"]}, "run_times": ["r²SCAN ground state, with core levels and field gradients, in VASP, 2 runs (174 to 175 atoms): 623 to 642 s each on 16 vCPUs (Intel Xeon).", "LAK ground state, with core levels and field gradients, in VASP (175 atoms): 1,049 s on 16 vCPUs (AMD EPYC).", "HSE06 ground state, with core levels and field gradients, in VASP (175 atoms): 4,007 s on 16 vCPUs (AMD EPYC)."]}